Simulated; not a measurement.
{"material": "amorphous SiO₂/largely crystalline HfO₂ with an oxide layer of 75% Li and 25% Eu", "family": "dipole layers between amorphous silica and largely crystalline hafnia", "design": {"dopant": "Li", "codopant": "Eu", "share": 25}, "added_cations_1e14_per_cm2": {"Eu": 1.81, "Li": 5.44}, "method": "Learned potentials made this structure. NEP89 quenched the two films, and PET-MAD relaxed them, and then, with every mass set to 25 u, melted the middle of the stack at 5000 K, held it at 3200 K for 4.5 ps, cooled it to 1400 K in 9 ps and then to 100 K, and relaxed it. r²SCAN in VASP at 420 eV (PAW, Γ point, dipole correction) then relaxed it for up to 12 steps, towards 0.12 eV/Å. Atoms tagged 0 stayed where the potentials put them, and those tagged 2 moved as one body. A threshold shift is the vacuum step of a blank, which is the same stack with a layer of HfO₂, less this stack's. The learned potential is poor for open 4f shells, so it melted Y in place of Eu, and only the DFT relaxation tells the two apart. There Eu is trivalent, with its 4f electrons held in the core, so their levels are left out of the gap. Our DFT code has no PAW file of Eu, Gd or Yb with 4f in the core, so VASP calculated these cells. The undoped ones are our DFT code's.", "check_against_measurements": "This method missed its check: for six elements, differences between mean shifts were 0.32 V off, where 0.25 was allowed and predicting no change gives 0.44. That supports a large change's direction, and not its size. The other quantities are unchecked. No measured shift was compared for Eu. No measured shift was compared for Li.", "limits": "There is no silicon channel, gate metal or fixed charge, and the layer was put at the interface by hand. The potentials have no explicit long-range electrostatics. PET-MAD's energies favour large dipoles more than r²SCAN's do, so it probably exaggerates differences between layers. The slab's free faces can set its gap. The melt's height is fixed by an assumed volume for each oxide, which the added thickness mostly repeats.", "note": "This is one small glass. Its step scatters from glass to glass by 0.6 to 1.2 V, depending on the layer, so only the mean of many is a prediction. A state's shares are of its weight inside VASP's PAW spheres, and another division would give other shares.", "zero_of_the_shifts": "The blank only adds HfO₂ to HfO₂, which should shift nothing, yet its vacuum step lies 0.26 ± 0.05 V from that of the stack with no layer, for an unknown cause. So the zero of these shifts is unsure by about that much, and those from the blank were mostly more negative than the measured ones.", "threshold_shift_of_all_cells_V": {"mean": -0.708, "standard_error": 0.075, "cells": 128, "mean_from_the_stack_with_no_layer": -0.443}, "r2SCAN": {"vacuum_step_hafnia_less_silica_eV": -1.464, "slab_gap_eV": 4.05, "highest_filled_state_shares": {"O": 0.93, "Si": 0.01, "Hf": 0.03, "Li": 0.0, "Eu": 0.02}, "lowest_empty_state_shares": {"O": 0.15, "Si": 0.0, "Hf": 0.85, "Li": 0.0, "Eu": 0.0}, "threshold_shift_V": -0.213, "largest_force_left_eV_per_angstrom": 0.102, "dopants": {"Eu": {"effective_coordination_number": 4.61, "oxygen_bond_angstrom": 2.253, "share_of_its_oxygens_on_Si": 0.5, "share_of_its_oxygens_on_Hf": 0.6}, "Li": {"effective_coordination_number": 3.34, "oxygen_bond_angstrom": 1.991, "share_of_its_oxygens_on_Si": 0.55, "share_of_its_oxygens_on_Hf": 0.55}}, "Si_O_Si_bridges": 41, "oxygens_on_one_Si": 14, "O_O_bonds": 0}, "structure_from_the_learned_potentials": {"cell_angstrom": [10.5, 10.5, 28.0], "elements": "O O O O Si O O Si Si Si O O Si O O O O Si Si O O O O O Si Si O Si O O O O O Si Si Si O Si Si Si Si O O O O O O Si O O O O O O O O O O Si Si Si O O Si O O Si O O O Si O O O Hf O O Hf O O O Hf O O Hf O Hf Hf O O O O Hf Hf Hf O O O Hf Hf O O O O O O O Hf Hf Hf Hf O O Hf Hf O O O O Hf O O Hf Hf O Hf O Hf O O O Hf O O O O O O Hf O O O O O O Li Eu Li O O O Li Li Li O O Eu Li", "tags": "01001011111001110110111010011010100000000111001001101010000100000110111021211212122221222112111221122222221111111222111112112112121212122222121111111111111111", "positions_angstrom": [[6.782, 2.084, 7.449], [0.384, 6.359, 10.417], [2.41, 1.189, 8.247], [6.141, 0.869, 5.21], [8.569, 6.73, 13.79], [6.708, 7.78, 6.478], [3.756, 10.148, 17.322], [9.176, 1.3, 11.826], [9.909, 5.322, 9.662], [2.387, 0.026, 18.092], [1.636, 2.725, 10.217], [4.824, 8.987, 5.33], [7.979, 6.825, 6.896], [5.639, 3.194, 11.612], [4.654, 5.999, 9.97], [8.171, 8.175, 14.382], [10.348, 5.186, 8.131], [2.392, 1.354, 9.893], [8.027, 7.452, 9.768], [9.706, 1.882, 7.852], [1.212, 8.408, 11.657], [10.017, 6.963, 12.948], [8.363, 5.808, 9.995], [5.014, 4.557, 7.646], [6.63, 2.435, 12.691], [10.426, 5.354, 6.516], [1.465, 5.712, 6.064], [0.66, 3.285, 11.372], [2.34, 9.017, 9.139], [2.702, 5.34, 8.342], [9.919, 3.948, 10.52], [10.083, 3.88, 5.959], [0.04, 2.07, 12.25], [9.359, 0.531, 8.686], [7.016, 2.098, 5.836], [4.957, 0.007, 5.938], [5.346, 5.989, 5.388], [6.513, 0.741, 8.306], [1.21, 9.049, 7.97], [5.143, 7.518, 5.998], [9.977, 2.309, 6.305], [6.54, 7.859, 10.057], [8.671, 0.17, 12.828], [2.392, 9.354, 19.22], [9.336, 6.486, 6.02], [7.905, 10.429, 8.325], [3.848, 1.248, 10.668], [2.366, 6.455, 7.215], [0.948, 1.643, 5.97], [5.955, 0.963, 12.836], [6.137, 1.358, 9.752], [7.331, 5.355, 7.085], [1.862, 5.596, 15.305], [8.602, 1.874, 5.496], [4.137, 3.391, 9.546], [1.222, 7.476, 7.76], [6.362, 3.542, 5.436], [3.753, 7.246, 6.861], [2.174, 0.802, 6.65], [2.33, 9.17, 10.765], [5.979, 4.816, 6.366], [10.334, 9.829, 8.245], [5.356, 10.391, 7.535], [4.13, 4.898, 8.963], [1.809, 9.721, 6.622], [1.691, 0.187, 10.768], [4.998, 2.352, 10.384], [3.577, 0.885, 5.83], [9.337, 0.876, 10.261], [1.328, 4.401, 12.277], [10.405, 7.509, 11.462], [8.545, 7.534, 8.216], [7.61, 5.56, 20.964], [2.646, 4.0, 18.048], [2.358, 6.679, 21.261], [9.37, 6.982, 19.071], [9.188, 5.878, 15.064], [9.36, 1.427, 21.262], [3.926, 6.833, 17.195], [7.608, 8.086, 20.772], [4.788, 2.102, 16.853], [4.108, 4.095, 22.361], [4.1, 2.838, 20.778], [5.858, 8.051, 22.724], [2.358, 1.43, 21.262], [7.629, 1.758, 17.127], [5.86, 6.677, 21.256], [4.107, 9.344, 22.358], [2.361, 5.245, 22.79], [8.238, 4.29, 17.364], [5.818, 9.396, 18.638], [0.605, 8.085, 20.774], [7.6, 8.326, 18.634], [2.65, 4.702, 13.711], [4.286, 2.959, 18.571], [5.861, 5.243, 22.784], [0.606, 2.836, 20.779], [0.908, 10.151, 17.45], [5.994, 0.362, 17.282], [5.859, 1.428, 21.26], [9.359, 2.8, 22.732], [2.356, 8.052, 22.73], [5.858, 10.492, 22.787], [2.359, 10.494, 22.788], [4.108, 0.313, 20.968], [7.608, 2.835, 20.776], [0.136, 2.072, 16.934], [9.223, 5.99, 17.098], [7.45, 3.06, 18.667], [0.733, 3.037, 18.469], [4.158, 8.157, 18.661], [2.211, 6.882, 19.121], [6.572, 3.041, 14.181], [0.608, 9.341, 22.359], [7.609, 9.34, 22.357], [9.359, 10.49, 22.789], [7.497, 6.029, 12.813], [9.415, 9.555, 18.982], [5.824, 7.018, 19.216], [9.395, 0.56, 17.586], [7.83, 9.803, 17.11], [7.609, 0.311, 20.97], [2.14, 5.869, 17.269], [7.128, 9.766, 13.836], [9.358, 8.049, 22.727], [0.554, 8.348, 18.722], [5.772, 4.208, 18.576], [7.61, 4.094, 22.357], [7.528, 7.009, 17.185], [9.357, 5.243, 22.786], [3.11, 2.906, 14.169], [0.609, 4.092, 22.363], [2.385, 1.512, 18.873], [5.857, 2.803, 22.728], [9.114, 8.213, 10.749], [0.609, 0.309, 20.969], [0.61, 5.558, 20.97], [2.357, 2.802, 22.734], [9.36, 6.677, 21.257], [4.1, 8.088, 20.774], [9.365, 1.921, 19.134], [4.107, 5.562, 20.969], [5.88, 1.613, 19.135], [0.532, 7.273, 16.971], [8.066, 2.541, 11.958], [5.924, 5.94, 17.699], [5.449, 6.855, 11.928], [5.026, 10.053, 11.722], [4.124, 5.747, 13.158], [5.904, 10.482, 15.327], [0.3, 4.852, 17.921], [8.116, 4.626, 11.585], [7.81, 3.342, 15.651], [0.477, 6.801, 14.823], [3.81, 8.745, 11.162], [5.945, 8.772, 12.79], [4.762, 1.83, 14.706], [4.659, 7.933, 9.472]]}, "structure_after_r2SCAN": {"cell_angstrom": [10.5, 10.5, 28.0], "elements": "O O O O Si O O Si Si Si O O Si O O O O Si Si O O O O O Si Si O Si O O O O O Si Si Si O Si Si Si Si O O O O O O Si O O O O O O O O O O Si Si Si O O Si O O Si O O O Si O O O Hf O O Hf O O O Hf O O Hf O Hf Hf O O O O Hf Hf Hf O O O Hf Hf O O O O O O O Hf Hf Hf Hf O O Hf Hf O O O O Hf O O Hf Hf O Hf O Hf O O O Hf O O O O O O Hf O O O O O O Li Eu Li O O O Li Li Li O O Eu Li", "tags": "01001011111001110110111010011010100000000111001001101010000100000110111021211212122221222112111221122222221111111222111112112112121212122222121111111111111111", "positions_angstrom": [[6.782, 2.084, 7.449], [0.389, 6.326, 10.417], [2.41, 1.189, 8.247], [6.141, 0.869, 5.21], [8.675, 6.641, 13.831], [6.708, 7.78, 6.478], [3.822, 10.016, 17.307], [9.192, 1.252, 11.841], [9.903, 5.3, 9.66], [2.464, -0.104, 18.096], [1.626, 2.725, 10.203], [4.824, 8.987, 5.33], [7.979, 6.825, 6.896], [5.632, 3.118, 11.676], [4.655, 5.999, 9.968], [8.232, 8.095, 14.377], [10.348, 5.186, 8.131], [2.381, 1.349, 9.89], [8.038, 7.443, 9.77], [9.706, 1.882, 7.852], [1.217, 8.401, 11.647], [10.09, 6.909, 12.963], [8.36, 5.795, 9.995], [5.014, 4.557, 7.646], [6.622, 2.338, 12.738], [10.426, 5.354, 6.516], [1.465, 5.712, 6.064], [0.656, 3.263, 11.375], [2.334, 9.025, 9.14], [2.702, 5.34, 8.342], [9.903, 3.927, 10.534], [10.083, 3.88, 5.959], [0.053, 2.036, 12.252], [9.359, 0.531, 8.686], [7.016, 2.098, 5.836], [4.957, 0.007, 5.938], [5.346, 5.989, 5.388], [6.513, 0.741, 8.306], [1.21, 9.049, 7.97], [5.143, 7.518, 5.998], [9.977, 2.309, 6.305], [6.556, 7.865, 10.062], [8.719, 0.099, 12.839], [2.474, 9.236, 19.237], [9.336, 6.486, 6.02], [7.905, 10.429, 8.325], [3.829, 1.248, 10.672], [2.366, 6.455, 7.215], [0.948, 1.643, 5.97], [6.001, 0.833, 12.817], [6.124, 1.346, 9.754], [7.331, 5.355, 7.085], [1.937, 5.508, 15.368], [8.602, 1.874, 5.496], [4.162, 3.405, 9.58], [1.222, 7.476, 7.76], [6.362, 3.542, 5.436], [3.753, 7.246, 6.861], [2.174, 0.802, 6.65], [2.332, 9.179, 10.767], [5.979, 4.816, 6.366], [10.334, 9.829, 8.245], [5.356, 10.391, 7.535], [4.13, 4.898, 8.963], [1.809, 9.721, 6.622], [1.672, 0.189, 10.77], [4.993, 2.334, 10.406], [3.577, 0.885, 5.83], [9.331, 0.865, 10.266], [1.319, 4.371, 12.292], [10.432, 7.474, 11.474], [8.545, 7.534, 8.216], [7.687, 5.452, 20.965], [2.735, 3.863, 18.053], [2.435, 6.571, 21.262], [9.455, 6.864, 19.092], [9.306, 5.834, 15.121], [9.437, 1.319, 21.263], [4.011, 6.698, 17.233], [7.685, 7.978, 20.773], [4.842, 1.946, 16.859], [4.185, 3.987, 22.362], [4.177, 2.73, 20.779], [5.936, 7.943, 22.725], [2.435, 1.322, 21.263], [7.693, 1.64, 17.142], [5.937, 6.569, 21.257], [4.185, 9.236, 22.36], [2.438, 5.137, 22.792], [8.346, 4.166, 17.416], [5.886, 9.269, 18.626], [0.682, 7.977, 20.776], [7.674, 8.208, 18.646], [2.624, 4.616, 13.746], [4.371, 2.822, 18.572], [5.939, 5.135, 22.785], [0.684, 2.728, 20.781], [0.977, 10.02, 17.478], [6.081, 0.234, 17.279], [5.937, 1.32, 21.262], [9.436, 2.692, 22.733], [2.433, 7.944, 22.731], [5.936, 10.384, 22.788], [2.437, 10.386, 22.789], [4.185, 0.205, 20.97], [7.685, 2.727, 20.778], [0.224, 1.944, 16.967], [9.318, 5.863, 17.149], [7.527, 2.933, 18.677], [0.827, 2.914, 18.482], [4.238, 8.036, 18.674], [2.293, 6.771, 19.143], [6.518, 2.877, 14.25], [0.686, 9.233, 22.36], [7.686, 9.232, 22.358], [9.437, 10.382, 22.79], [7.62, 5.87, 12.885], [9.5, 9.433, 18.998], [5.899, 6.903, 19.223], [9.481, 0.44, 17.616], [7.908, 9.694, 17.165], [7.686, 0.203, 20.971], [2.228, 5.736, 17.318], [7.175, 9.658, 13.817], [9.435, 7.941, 22.728], [0.636, 8.234, 18.741], [5.85, 4.059, 18.53], [7.688, 3.986, 22.358], [7.632, 6.889, 17.215], [9.435, 5.135, 22.787], [3.039, 2.82, 14.199], [0.686, 3.984, 22.364], [2.465, 1.38, 18.879], [5.935, 2.695, 22.73], [9.125, 8.17, 10.778], [0.686, 0.201, 20.97], [0.688, 5.45, 20.971], [2.435, 2.694, 22.735], [9.438, 6.569, 21.258], [4.177, 7.98, 20.776], [9.445, 1.793, 19.152], [4.185, 5.454, 20.97], [5.957, 1.494, 19.144], [0.619, 7.152, 17.014], [8.068, 2.478, 12.021], [5.954, 5.836, 17.661], [5.552, 6.664, 11.987], [5.156, 9.924, 11.666], [4.137, 5.594, 13.193], [5.997, 10.293, 15.348], [0.398, 4.726, 17.959], [8.228, 4.507, 11.606], [7.758, 3.169, 15.72], [0.589, 6.784, 14.959], [3.808, 8.767, 11.176], [6.0, 8.649, 12.792], [4.648, 1.578, 14.687], [4.678, 7.922, 9.56]]}, "run_times": ["melt and quench of 2 cells with the learned potential PET-MAD, 64 runs (158 atoms): 2,385 to 8,023 s each on 4 vCPUs (AMD EPYC, Intel Xeon).", "r²SCAN relaxation in VASP, 128 runs (158 atoms): 841 to 3,343 s each on 16 vCPUs (AMD EPYC, Intel Xeon).", "HSE06 single point in VASP, 4 runs (158 atoms): 1,158 to 1,667 s each on 16 vCPUs (AMD EPYC, Intel Xeon)."]}